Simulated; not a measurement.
{"film": "amorphous In–Ga–Zn oxide (In:Ga:Zn = 1:3:2)", "defect": "an oxygen vacancy", "method": "Plane-wave PAW DFT in VASP 6.6.1, with the potentials In_d, Ga_d_GW, Zn, O and H, at 450 eV, in a periodic amorphous cell of about 72 metal atoms, made self-consistent at the one k-point (¼, ¼, ¼). Each run begins with a rough one in PBEsol, which in a charged cell gives a BRMIX warning, as it starts from neutral atoms. Every run is a single point at a structure that r²SCAN relaxed in our DFT code, in a cell that a learned potential had quenched. A defect's structure is a minimum from a search about one site. It needn't be the lowest there, nor its charge the stable one. The cell has one defect for about 100 O, and a uniform background cancels any charge. Its O are matched to the perfect film's by the least movement, which also names any vacant site, and a distance from the defect is from the nearest of that site and its H. r²SCAN and LAK are meta-GGAs, and HSE06 is a screened hybrid. A hyperfine coupling, as ESR or ENDOR sees it, is between the cell's one unpaired electron and a nucleus, with the atoms at rest, scalar relativity and no spin–orbit coupling. It has an isotropic (Fermi contact) part and a dipolar one, and its principal values include both. The core's polarisation is included for O, and left out for the metals. The nuclear g-factors are 5.586 for ¹H, −0.758 for ¹⁷O, 1.231 for ¹¹⁵In, 1.344 for ⁶⁹Ga and 0.350 for ⁶⁷Zn, from PySCF's table. An atom's spin is that within its own sphere, so the atoms' spins add up to less than one, and H's small sphere holds only about 37% of a neutral H atom's. The spread is the share of the atoms over which the spin lies, by the participation ratio of their spins' sizes. The pattern's standard deviation is that in field of all the ESR lines together, resolved splittings included, from the couplings of all the cell's In, Ga and H, taken as those isotopes, over all directions, at a g of 2 and in a much greater field. It isn't one line's width, and where one nucleus gives most of it, ESR may see separate lines. In, Ga and Zn count as bonded to O within 2.65, 2.35 and 2.5 Å, and to H within 2.45, 2.2 and 2.25, and H to O within 1.3.", "film's_making": "The film is modelled by 8 cubic, periodic and stoichiometric cells of 168 atoms, with no surface and no hydrogen of their own. A learned potential cooled each from a melt, at 10 K/ps from 1,900 to 700 K, at no pressure. r²SCAN relaxed the cells to zero pressure, though a cube keeps a shear stress of about 1 GPa, and aged them: it put a vacancy (neutral, and +2) or a proton at each O, or a hydride beside each metal atom, relaxed, undid that and relaxed again, and kept any form that was over 0.04 eV lower with no O–O or metal–metal bond. A wider search can still find lower ones. A sputtered or ALD film isn't made so, and its structure may differ.", "known_errors": "Such a form is almost never the stable one, and many sites have none. Of about 2,100, 99% lay over the mean of the two neighbouring charges in HSE06, and a neutral H atom by 1.7 to 3.2 eV. In eight small radicals in r²SCAN, each element's largest principal values were on average within 3% of those of PySCF with all electrons. In another, whose spin lies in a p orbital of O, r²SCAN's isotropic part there was 50% too large, and HSE06's 4%. At a Zn with spin in its d shell, the core's term that is left out can exceed the isotropic coupling. In six defects' cells in r²SCAN, four k-points moved the largest isotropic coupling by at most 3%, though in three the gap closed, so a larger cell, which wasn't tried, might not hold the electron so. LAK's and HSE06's values are at r²SCAN's structure, and would differ at their own. No second code has repeated a film.", "lab_check": "Against the largest principal values at ten nuclei, of interstitial Zn in ZnSe, H in CaF₂, muonium in MgO and the radicals ZnH, GaO and InO, HSE06's median miss was 5%, with eight within 30%, which passes our bars of 15% and three quarters. r²SCAN's was 5%, and LAK's 6%. But the only Ga and In among them, in GaO and InO, were 46 and 68% too small in HSE06, 30 and 44% in r²SCAN, and 10 and 12% in LAK. We found no measured coupling of a vacancy, or in a film.", "series": "Hyperfine couplings: oxygen vacancies in amorphous In–Ga–Zn oxide (In:Ga:Zn = 1:3:2)", "cell": {"name": "cell 5, site 165", "atoms_with_no_defect": "In12 Ga36 Zn24 O96", "side_Å": 12.89, "film's_density_g/cm³": 5.48}, "charge": "+1", "metals_about_the_vacant_site_in_the_perfect_film": "Ga2Zn", "atoms_within_4_Å_of_the_defect_or_described_below,_by_their_numbers_in_this_cell,_xyz_in_Å": "the vacant site: 0.00 0.00 0.00; Ga 44: -1.85 0.34 -0.05; Zn 58: 0.76 -0.28 1.86; Ga 36: 1.01 -1.09 -1.59; O 140: 0.97 -2.52 -0.55; O 153: -2.16 1.86 -0.97; O 142: -2.62 -0.93 -1.23; O 144: -2.64 0.40 1.60; O 77: -0.09 -0.82 -3.01; O 130: 2.48 -0.29 -2.21; O 132: 1.92 1.10 2.56; O 152: -0.33 -1.28 3.14; O 76: 2.22 -1.57 2.16; O 114: 1.06 2.29 -2.70; Ga 41: -1.77 -1.60 -2.83; Zn 63: -1.58 3.56 -0.26; Zn 71: -2.16 -0.47 3.27; In 11: -3.56 2.31 2.01", "about_this_form": ["A wider search in r²SCAN has since found a lower form at this site and charge."], "electrons": "one more than O²⁻, OH⁻, H⁻ and H₂ need", "spin's_spread": {"r²SCAN": 0.056, "LAK": 0.061, "HSE06": 0.051}, "atom_with_the_most_spin_in_its_sphere": {"r²SCAN": "Ga 44", "LAK": "Ga 44", "HSE06": "Ga 44"}, "nuclei,_which_are_any_H_and_the_atoms_with_the_most_spin_or_contact_density": [{"nucleus": "⁶⁹Ga of atom 44", "neighbours": "O at 1.80, 1.83 and 1.89 Å; nearest metal Ga at 3.17 Å", "from_the_defect_Å": 1.89, "in_the_perfect_film": "O at 1.81, 1.85, 1.86 and 1.91 Å; nearest metal Zn at 3.20 Å", "moved_from_there_Å": 0.08, "spin_in_s,_p_and_d": {"r²SCAN": "0.046 0.072 0.009", "LAK": "0.043 0.066 0.008", "HSE06": "0.048 0.076 0.010"}, "isotropic_coupling_MHz": {"r²SCAN": 858, "LAK": 829, "HSE06": 879}, "principal_values_MHz": {"r²SCAN": [807, 808, 957], "LAK": [777, 777, 932], "HSE06": [827, 828, 983]}}, {"nucleus": "¹⁷O of atom 144", "neighbours_(and_how_many_O_each_metal_has)": "Ga at 1.83 Å (3 O), Zn at 1.95 Å (4 O), In at 2.16 Å (5 O)", "from_the_defect_Å": 3.12, "in_the_perfect_film": "Ga at 1.86 Å (4 O), Zn at 1.94 Å (4 O), In at 2.14 Å (5 O)", "moved_from_there_Å": 0.05, "spin_in_s,_p_and_d": {"r²SCAN": "0.004 0.059 0.000", "LAK": "0.004 0.062 0.000", "HSE06": "0.004 0.057 0.000"}, "isotropic_coupling_MHz": {"r²SCAN": -32.0, "LAK": -33.9, "HSE06": -31.4}, "principal_values_MHz": {"r²SCAN": [-19.9, -20.2, -55.8], "LAK": [-22.2, -22.5, -57.0], "HSE06": [-19.4, -20.0, -54.7]}}, {"nucleus": "⁶⁷Zn of atom 58", "neighbours": "O at 1.93, 1.96 and 1.98 Å; nearest metal Ga at 2.91 Å", "from_the_defect_Å": 2.03, "in_the_perfect_film": "O at 1.93, 1.97, 2.00 and 2.03 Å; nearest metal Ga at 2.95 Å", "moved_from_there_Å": 0.12, "spin_in_s,_p_and_d": {"r²SCAN": "0.027 0.031 0.004", "LAK": "0.024 0.030 0.007", "HSE06": "0.028 0.031 0.003"}, "isotropic_coupling_MHz": {"r²SCAN": 120, "LAK": 104, "HSE06": 119}, "principal_values_MHz": {"r²SCAN": [113, 116, 131], "LAK": [96, 99, 116], "HSE06": [112, 114, 130]}}, {"nucleus": "¹⁷O of atom 140", "neighbours_(and_how_many_O_each_metal_has)": "Ga at 1.77 Å (3 O), Ga at 1.86 Å (4 O)", "from_the_defect_Å": 2.76, "in_the_perfect_film": "Ga at 1.81 Å (4 O), Ga at 1.82 Å (4 O)", "moved_from_there_Å": 0.2, "spin_in_s,_p_and_d": {"r²SCAN": "0.004 0.048 0.000", "LAK": "0.004 0.054 0.000", "HSE06": "0.004 0.044 0.000"}, "isotropic_coupling_MHz": {"r²SCAN": -32.8, "LAK": -35.1, "HSE06": -30.7}, "principal_values_MHz": {"r²SCAN": [-22.7, -23.5, -52.3], "LAK": [-24.6, -25.3, -55.3], "HSE06": [-21.1, -21.9, -48.9]}}, {"nucleus": "⁶⁹Ga of atom 36", "neighbours": "O at 1.77, 1.79 and 1.82 Å; nearest metal Ga at 3.04 Å", "from_the_defect_Å": 2.17, "in_the_perfect_film": "O at 1.82, 1.85, 1.86 and 1.87 Å; nearest metal Ga at 3.09 Å", "moved_from_there_Å": 0.3, "spin_in_s,_p_and_d": {"r²SCAN": "0.006 0.014 0.008", "LAK": "0.004 0.011 0.008", "HSE06": "0.005 0.015 0.008"}, "isotropic_coupling_MHz": {"r²SCAN": 110, "LAK": 77, "HSE06": 93}, "principal_values_MHz": {"r²SCAN": [95, 98, 136], "LAK": [63, 65, 105], "HSE06": [78, 81, 119]}}, {"nucleus": "¹¹⁵In of atom 11", "neighbours": "O at 2.06, 2.09, 2.16, 2.22 and 2.28 Å; nearest metal Zn at 3.01 Å", "from_the_defect_Å": 4.7, "in_the_perfect_film": "O at 2.07, 2.09, 2.14, 2.24 and 2.29 Å; nearest metal Zn at 3.02 Å", "moved_from_there_Å": 0.04, "spin_in_s,_p_and_d": {"r²SCAN": "0.001 0.001 0.001", "LAK": "0.001 0.001 0.001", "HSE06": "0.001 0.001 0.001"}, "isotropic_coupling_MHz": {"r²SCAN": 37.4, "LAK": 29.3, "HSE06": 35.4}, "principal_values_MHz": {"r²SCAN": [35.2, 35.7, 41.2], "LAK": [27.1, 27.6, 33.2], "HSE06": [33.2, 33.7, 39.3]}}], "ESR_pattern's_standard_deviation_mT": {"whole": {"r²SCAN": 34.9, "LAK": 33.5, "HSE06": 35.7}, "without_the_nucleus_that_adds_most": {"r²SCAN": 6.3, "LAK": 4.7, "HSE06": 5.6}}, "run_times": ["r²SCAN single point with spin, and hyperfine couplings, in VASP (167 atoms): 1,997 s on 16 vCPUs (Intel Xeon).", "LAK single point with spin, and hyperfine couplings, in VASP (167 atoms): 1,555 s on 16 vCPUs (AMD EPYC).", "HSE06 single point with spin, and hyperfine couplings, in VASP (167 atoms): 4,810 s on 32 vCPUs (AMD EPYC)."]}